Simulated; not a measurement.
{"formula": "NaTl2PuCl6", "space_group": "P2_1/c", "property": "magnetic ground state among collinear orders", "method": {"name": "r²SCAN+U (U = 1 eV on Pu)", "program": "dft", "known_error": "Our tests don't give its error for the magnetic order of a compound of Np or Pu, and it can choose the wrong order, or give one to a crystal that really has none."}, "notes": ["The moments are spins alone, and a site's is that within a sphere whose radius is about 0.4 of its atom's shortest bond.", "The values with spin–orbit coupling rest on a further run, with no atom moved and the spins started along c. All the others leave it out. A small change in an actinide's spin doesn't show that the coupling matters little.", "The moments on plutonium are the spins alone, without the orbital moment, which opposes the spin and is usually as large or larger. The real moments on plutonium, and their order, may be quite different, or they may vanish. With five 5f electrons plutonium's real moment is about 1 μB at most, and with six it is zero, so a larger spin here doesn't mean a larger real moment.", "This is the lowest state found from six collinear starts.", "With spin–orbit coupling a gap in r²SCAN+U is usually too narrow, so it needn't be nearer the real one than the gap without."], "caution": "Some of these results are doubtful; see the notes after them.", "values": {"magnetic_order": "ferromagnetic", "kind_of_order_is_decided_in_this_method": false, "net_moment_μB_per_formula_unit": 5.0, "magnetisation_T": 0.2, "site_moments_μB": {"Pu": 4.71}, "with_spin_orbit": {"sizes_of_spin_moments_μB": {"Pu": 4.54}, "net_spin_moment_μB_per_formula_unit": 4.85}, "without_it_on_the_same_k_points": {"sizes_of_spin_moments_μB": {"Pu": 4.71}, "net_spin_moment_μB_per_formula_unit": 5.0}}, "structure": {"cell": {"a": 7.293, "b": 7.744, "c": 12.741, "beta": 124.02}, "sites": [["Na", "2a", 0, 0, 0], ["Tl", "4e", 0.2241, 0.0726, 0.7475], ["Pu", "2d", 0.5, 0, 0.5], ["Cl", "4e", 0.1491, 0.1916, 0.4543], ["Cl", "4e", 0.2615, 0.7015, 0.4509], ["Cl", "4e", 0.3504, 0.024, 0.2514]], "relaxed_in": "r²SCAN+U (U = 1 eV on Pu)", "starting_structure": "a calculated one from the Alexandria database"}, "ground_state": {"method": "r²SCAN+U", "program": "dft", "energy_above_hull_meV_per_atom": 23}, "notes_on_the_results": {"notes": ["The magnetic order is undecided, since the lowest states are too close to rank with confidence. One of them has opposed spins and no net moment, and the values are for another. The spins lie 7.3 Å or more apart and hardly couple, so they would be paramagnetic at all but the lowest temperatures.", "The electrons with a U may settle in several states, and this is the lowest that a search found in this cell."]}}